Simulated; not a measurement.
{"property": "migration barrier, by several methods", "host": "SiC", "host_structure": "3C", "defect": "interstitial Mn", "charge": 2, "unpaired_electrons": 5, "definition": "The highest point of the lowest path that was found on which the guest can travel without end in at least one direction, counted from the defect's lowest form (a form is a relaxed local minimum), at a fixed charge and spin. As for diffusion in equilibrium, the path needn't pass through that form, though a guest that starts there has to get out of it first. The guest may take a host atom's site while that atom stays beside it (within 3.3 Å for the lowest form, unless the path has a lower one, and about 4.7 Å on the way, or 0.3 Å more in the larger cell). It leaves out the energy to form the defect, and any trapping at others. That path is r²SCAN's, for travel in all three dimensions. A rough first look in r²SCAN tried the charges +3, +2, +1 and 0. This one was taken as the lowest of those over part of the gap. It needn't be the stable one at a given Fermi level.", "in_every_method": "The structures are r²SCAN's, in fixed supercells on the host's r²SCAN lattice, and the other methods' values are at those. A method shares the doubts of those that it builds on. There is no zero-point, thermal or spin–orbit term, and the two functionals have no added dispersion term. The number of unpaired electrons is held. A charged cell has a uniform background, and no correction, which would nearly cancel in a barrier.", "check_against_measurements": "Only the two functionals were set against measurements of anything like this defect. The search can miss a lower form or path, which no later method would mend, and a measured barrier can include trapping or be along a harder direction.", "methods": [{"method": "r²SCAN", "program": "dft", "how": "Plane-wave PAW DFT, on the host's r²SCAN lattice, with the supercell fixed and all atoms free. Forms were relaxed from many starts and joined by climbing-image elastic bands, in r²SCAN at 420 eV, in 128 sites with one mean-value k-point. The search then went on from its low forms and hops in 250 sites with one mean-value k-point. In all it took 129 relaxations and 74 bands in r²SCAN. r²SCAN's barrier is from single points on the deciding structures, at 520 eV with 2×2×2 k-points. Those runs were made earlier, and aren't among the times below.", "known_error": "It missed 10 loosely measured barriers of interstitials, most in nitrides, by 0.43 eV on average (at worst 1.15 too low).", "barrier_eV": 2.6}, {"method": "HSE06", "program": "dft", "how": "r²SCAN's value, plus the change from r²SCAN to HSE06 in self-consistent single points, in 128 sites at 520 eV with one mean-value k-point.", "known_error": "With its own structures it did about as well as r²SCAN on those.", "barrier_eV": 2.53}, {"method": "RPA+ on r²SCAN's orbitals", "program": "dft", "how": "r²SCAN's value, plus the change from r²SCAN to exact exchange with random-phase correlation and a local short-range correction, evaluated once on r²SCAN's orbitals. That is for the whole cell of 128 sites at 500 eV, without the cores' correlation, at the one k-point (½, ½, 0).", "known_error": "It wasn't checked on this sort of defect, and was no nearer than r²SCAN to other guests' measured barriers. Another k-point moved its change by up to 0.24 eV in a test with a small gap, and by 0.03 or less in four others.", "barrier_eV": 2.66, "each_run_with_its_scf": ["30.4 minutes on 32 vCPUs, with 31 GiB", "39.0 minutes on 32 vCPUs, with 31 GiB"]}, {"method": "RPA+ on HSE06's orbitals", "program": "dft", "how": "HSE06's value, plus the change from HSE06 to exact exchange with random-phase correlation and a local short-range correction, evaluated once on HSE06's orbitals. That is for the whole cell of 128 sites at 500 eV, without the cores' correlation, at the one k-point (½, ½, 0).", "known_error": "It wasn't checked on this sort of defect, and was no nearer than r²SCAN to other guests' measured barriers. Other k-points moved its change by up to 0.05 eV in five hops in Si and Ge.", "barrier_eV": 2.59, "each_run_with_its_scf": ["53.3 minutes on 60 vCPUs, with 50 GiB", "40.9 minutes on 60 vCPUs, with 50 GiB"]}, {"method": "CCSD(T) embedded in RPA+", "program": "dft", "how": "The value in RPA+ on HSE06's orbitals, plus the change when coupled cluster with singles, doubles and perturbative triples replaces it for 45 electrons on and around 1 Mn, 4 C and 3 Si, in the same cell and at the same k-point. It keeps about 8 to 11 virtual natural orbitals for each occupied one, with an MP2 correction for more. The rest of the crystal stays in RPA+.", "known_error": "It wasn't checked on this sort of defect, and was no nearer than r²SCAN to other guests' measured barriers. A larger region or more virtual orbitals moved it by up to 0.03 eV in five simple closed-shell hops.", "doubts": ["Some of these results are doubtful; see the notes after them."], "barrier_eV": 2.72, "each_run_with_its_scf_and_rpa": ["93.6 minutes on 60 vCPUs, with 53 GiB", "84.4 minutes on 60 vCPUs, with 53 GiB"], "notes_on_the_results": {"doubts": ["The region's orbitals weren't clearly set apart from the rest in both structures, so the two regions may not be alike."]}}], "warnings_in_those_runs": {"correlation_precision": "With these settings, the correlated method runs partly below double precision."}, "structures": {"about": "r²SCAN's places in the smaller cell, in Å, of the atoms near the change, at the minimum and then at the saddle, where like atoms are paired by nearness. The saddle needn't lie beside the minimum, so the arrows needn't show a single hop, and an atom's periodic image may be nearer to the guest than the place that is shown. A star marks CCSD(T)'s region.", "unit_cell_ang": [[4.356, 0.0, 0.0], [0.0, 4.356, 0.0], [0.0, 0.0, 4.356]], "supercell_ang": [[0.0, 8.713, 8.713], [8.713, 0.0, 8.713], [8.713, 8.713, 0.0]], "atoms": ["Mn* 0.00 0.00 0.00 → -0.66 0.66 -0.65", "C* -1.13 1.13 1.13 → -1.12 1.12 1.19", "C* 1.13 1.13 -1.13 → 1.18 1.13 -1.12", "C* -1.13 -1.13 -1.13 → -1.13 -1.18 -1.12", "C* 1.13 -1.13 1.13 → 1.07 -1.07 1.07", "Si* -2.34 0.00 0.00 → -2.49 -0.11 0.09", "Si* 0.00 2.34 0.00 → 0.10 2.49 0.09", "Si* 0.00 0.00 -2.34 → 0.09 -0.09 -2.48", "Si 0.00 -2.34 0.00 → 0.00 -2.22 0.00", "Si 0.00 0.00 2.34 → 0.00 0.00 2.22", "Si 2.34 0.00 0.00 → 2.21 0.00 0.00", "Si -2.19 2.18 -2.19 → -2.18 2.18 -2.18", "C -3.29 1.11 -1.11 → -3.31 1.08 -1.08", "C -1.11 3.30 -1.11 → -1.08 3.30 -1.08", "C -1.11 1.11 -3.29 → -1.08 1.08 -3.31"]}, "run_times": ["r²SCAN single point, in the DFT code, 2 runs (129 atoms): 16 to 19 s each on 16 vCPUs (AMD EPYC).", "HSE06 single point, in the DFT code, 2 runs (129 atoms): 91 to 107 s each on 16 vCPUs (AMD EPYC).", "RPA+ single point on r²SCAN's orbitals, in the DFT code, 2 runs (129 atoms): 1,828 to 2,339 s each on 32 vCPUs (AMD EPYC).", "RPA+ single point on HSE06's orbitals, in the DFT code, with no result, 2 runs (129 atoms): 1,089 to 1,126 s each on 32 vCPUs (AMD EPYC).", "RPA+ single point on HSE06's orbitals, in the DFT code, 2 runs (129 atoms): 2,453 to 3,202 s each on 60 vCPUs (Intel Xeon).", "CCSD(T) within RPA+ single point on HSE06's orbitals, in the DFT code, with no result, 2 runs (129 atoms): 1,028 to 1,302 s each on 32 vCPUs (AMD EPYC).", "CCSD(T) within RPA+ single point on HSE06's orbitals, in the DFT code, 2 runs (129 atoms): 5,067 to 5,619 s each on 60 vCPUs (Intel Xeon)."]}